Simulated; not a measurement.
{"formula": "CaInGa3", "space_group": "Pmn2_1", "property": "plasma frequency and Fermi velocity", "method": {"name": "r²SCAN", "program": "The DFT code and BoltzTraP2 26.3.1", "known_error": "In our tests on 28 metals, its plasma frequencies missed the measured ones by 13% in the median and were mostly too high, most of all in the magnets Fe and FeSn, at 1.7 and 2.6 times the measured."}, "notes": ["BoltzTraP2 interpolated the bands from 1088 irreducible k-points. The sums over the Fermi surface are at 300 K, without spin–orbit coupling. The plasma frequency is Drude's, unscreened. All electrons are taken to have one mean free path λ, which isn't calculated. Correlations that make electrons heavier are left out."], "structure": {"cell": {"a": 5.836, "b": 6.189, "c": 6.133}, "sites": [["Ca", "2a", 0, 0.2388, 0], ["In", "2a", 0, 0.6035, 0.3474], ["Ga", "2a", 0, 0.9038, 0.6534], ["Ga", "4b", 0.2466, 0.2349, 0.49]], "relaxed_in": "r²SCAN", "starting_structure": "a calculated one from the Alexandria database"}, "values": {"plasma_frequency_eV": 3.73, "rms_fermi_velocity_1e5_m_per_s": 8.01, "resistivity_times_mean_free_path_1e-16_ohm_m2": 29.8, "lowest_plasma_frequency_eV": 3.27, "highest_plasma_frequency_eV": 4.41, "resistivity_times_mean_free_path_along_best_axis_1e-16_ohm_m2": 23.0, "resistivity_times_mean_free_path_along_worst_axis_1e-16_ohm_m2": 35.8}, "ground_state": {"method": "r²SCAN", "program": "dft", "energy_above_hull_meV_per_atom": 85, "magnetic_order": "none"}, "notes_on_the_results": {"notes": ["The plasma frequency is 4.41 eV along a, 3.41 along c and 3.27 along b, with a root mean square of 3.73. On their own k-mesh, these sums have 0.18 states per eV and atom at the Fermi level.", "The resistivity times λ is 23.0 × 10⁻¹⁶ Ω m² along a, 34.0 along c and 35.8 along b, with a harmonic mean of 29.8."]}, "run_times": {"this_property": ["r²SCAN single point with band energies, 7 runs (10 atoms, 200 k-points): from 13 s (bands at 425 k-points) to 75 s (bands at 1,088 k-points) on 16 vCPUs, summing to 4.1 min.", "BoltzTraP2, band interpolation and Boltzmann transport, 4 runs (10 atoms): from 5 s (6 bands, 75 irreducible k-points) to 12 s (8 bands, 1,088 irreducible k-points) on 4 vCPUs (Intel Xeon), summing to 34 s.", "Together these used 68 vCPU-minutes."]}}